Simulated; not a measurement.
{"formula": "La3AgO6", "space_group": "P2/m", "property": "point defect", "of": {"defect": "N on O's site", "site": ["O", "4o", 0.1375, 0.2487, 0.8332]}, "method": {"name": "r²SCAN supercell at one k-point, searched from several starting structures in PBEsol, corrected for its size, and set against HSE06's band edges", "program": "VASP 6.6.1, with our DFT code for the band edges and the permittivity, and pydefect 0.10.1 for the correction", "known_error": "Twenty-four acceptors' levels were 0.26 eV from measured ones on average, and mostly too deep; formation energies were 0.5 eV off for Schottky and Frenkel pairs, nearly all in halides, and a like calculation of neutral oxygen vacancies was 0.8 eV off."}, "notes": ["The remaining notes are on the crystal's structure and ground state.", "In our tests on oxides and fluorides of Cu or Ag that is beyond divalent, the gap in r²SCAN was typically 45 to 65% narrower than HSE06's, which may itself be too wide."], "caution": "Some of these results are doubtful; see the notes after them.", "values": {"stable_charges": null, "transition_levels": null, "formation_energy_with_fermi_level_at_valence_band_top_eV": null, "formation_energy_with_fermi_level_in_mid_gap_eV": null}, "structure": {"cell": {"a": 3.979, "b": 5.754, "c": 6.978, "beta": 104.16}, "sites": [["Ag", "1a", 0, 0, 0], ["La", "1c", 0, 0, 0.5], ["La", "2n", 0.3854, 0.5, 0.2258], ["O", "2l", 0.5, 0.2538, 0.5], ["O", "4o", 0.1375, 0.2487, 0.8332]], "relaxed_in": "r²SCAN", "starting_structure": "a calculated one, made by putting other elements into a structure from the Materials Project or the Crystallography Open Database and relaxing it with the learned potential PET-OMat"}, "ground_state": {"method": "r²SCAN", "program": "our DFT code", "energy_above_hull_meV_per_atom": 0, "magnetic_order": "none"}, "notes_on_the_results": {"notes": ["Charges from +3 to −1 were calculated, in a supercell of 60 atoms whose images lie 10.5 Å apart. There, at one mean-value k-point, away from Γ, VASP relaxed 20 defect structures with PBEsol, and then, with r²SCAN, the best at each charge that the defect held. A relaxation stops, often at its first step in the second functional, once it is predicted to gain under 4 meV more in the first or 8 meV in the second, and that gain is counted. One that runs out of steps may have up to 50 meV left. The size correction (after Kumagai and Oba) uses a static permittivity of 15 to 22 by axis. Of three sites it is on the one that is lowest at a charge of −1, by 0.00 and 1.10 eV in PBEsol. Its other charges were started only there, and on another site its levels may differ.", "The band edges are HSE06's, by our DFT code, 2.5 eV apart. Aligned by the mean electrostatic potential, HSE06's valence-band top lies 0.76 eV below r²SCAN's, and its conduction-band bottom 0.32 eV above r²SCAN's, whose gap is 1.39 eV with the supercell's settings. Unless it is said below, a deep level stays put while those edges move, so its depth changes by that edge's shift.", "The defect's levels aren't settled, since at a charge of +1 a run didn't finish or didn't settle.", "The study goes on without counting those runs of the defect, so none of the numbers below is settled. As the Fermi level rises through the gap, the defect's charge goes from +3 to +2, then +1, then 0, then −1. (+3/+2) lies 1.30 eV above the valence-band top and 1.17 eV below the conduction-band bottom. (+2/+1) lies 1.38 eV above the valence-band top and 1.09 eV below the conduction-band bottom. (+1/0) lies 1.62 eV above the valence-band top and 0.85 eV below the conduction-band bottom. (0/−1) lies 2.11 eV above the valence-band top and 0.36 eV below the conduction-band bottom. A missing state could only deepen the acceptor level.", "At a charge of −1, it has 1 Ag at 2.01 Å and 4 La at 2.42 to 2.92 Å, where O had 1 Ag at 2.00 Å and 4 La at 2.48 to 3.04 Å. At a charge of 0, with one unpaired electron and 80% of the atoms' spin on one N, it has 1 Ag at 1.97 Å and 3 La at 2.59 to 2.81 Å, where O had 1 Ag at 2.00 Å and 3 La at 2.48 to 2.67 Å. At a charge of +1, it has 1 O at 1.42 Å, 1 Ag at 2.00 Å and 1 La at 2.51 Å, where O had 1 Ag at 2.00 Å and 3 La at 2.48 to 2.67 Å (of which 2 La are now 2.75 to 3.39 Å away), and lies 0.7 Å off the site, and one O atom has moved 0.8 Å towards the defect's site. At a charge of +2, with one unpaired electron and 81% of the atoms' spin on one N and one O, it has 1 O at 1.32 Å, 1 Ag at 1.98 Å and 1 La at 2.66 Å, where O had 1 Ag at 2.00 Å and 3 La at 2.48 to 2.67 Å (of which 2 La are now 2.93 to 3.39 Å away), and lies 0.7 Å off the site, and one O atom has moved 0.9 Å towards the defect's site. At a charge of +3, it has 2 O at 1.33 to 1.39 Å and 1 Ag at 2.02 Å, where O had 1 Ag at 2.00 Å and 3 La at 2.48 to 2.67 Å (of which 3 La are now 2.81 to 3.27 Å away), and lies 0.5 Å off the site, and one O atom has moved 1.8 Å towards the defect's site.", "Formation energy, not settled: 4.30 eV with the Fermi level in mid-gap (0.60 eV at the valence-band top and 4.54 eV at the conduction-band bottom), with chemical potentials, counted from the elements at 0 K, of −1.03 eV for N and −0.55 eV for O, in equilibrium with N₂ gas at 1000 K and 1 bar, solid La₂AgO₄ (structure by analogy) and solid La₂O₃ from the Materials Project. By these energies the crystal can't form from O₂ at 1000 K and 1 bar (−1.10 eV for O), so the growth that needs the least of that gas is taken, whether or not it is the best.", "At a charge of −1 the defect can capture a hole from the valence-band top, which frees 2.11 eV. Its luminescence isn't settled, since its levels aren't, so these numbers are only for information. The atoms then move, by 2.7 amu^½ Å in mass-weighted distance, and give 0.60 eV to phonons, so the emission peaks at 1.51 eV. Of that relaxation, 0.26 eV is the correction for the cell's size, mostly for the ions' polarisation beyond it. The motion and its forces are only those within the cell. By the forces that set off that motion, the phonons' mean energy is 43 meV, and so the Huang–Rhys factor is 14. That makes the band 0.38 eV wide at half its height in the cold, and 0.46 eV at 300 K. The two states' parabolas cross 0.96 eV up, which is the classical barrier to capture without light. Any error in HSE06's gap passes into these energies.", "At a charge of +1 at least one starting structure didn't settle, or rearranged the whole cell, and is left out.", "No charge more positive than +3 was calculated, though it may reach one, so a level may be missing, and the formation energy too high. Only the nearest neighbours are listed, so longer bonds may be left out.", "The remaining notes are on the crystal's structure and ground state.", "The crystal's relaxation began in space group P-1 with 10 atoms in the primitive cell, and ended within 0.03 Å of the higher symmetry of space group P2/m."]}, "run_times": {"this_property": ["Our DFT code, r²SCAN single point (10 atoms, 60 k-points): 18 s on 4 vCPUs (Intel Xeon).", "Our DFT code, r²SCAN single point (10 atoms, 256 k-points): 6 s on 16 vCPUs (AMD EPYC).", "Our DFT code, HSE06 single point with band energies (10 atoms, 108 k-points, bands at 4 k-points): 3.4 min on 16 vCPUs (Intel Xeon).", "Our DFT code, r²SCAN single point with band energies (10 atoms, 128 k-points, bands at 4 k-points): 22 s on 4 vCPUs (Intel Xeon).", "Our DFT code, r²SCAN DFPT Γ-point phonons, permittivity and Born charges with their ground state (10 atoms, 90 k-points, further k-points of its own for the field's response): 38 s on 16 vCPUs (AMD EPYC).", "pydefect, finite-size charge corrections, 22 runs: 1 to 3 s each on 4 vCPUs, summing to 47 s.", "Its runs, timed or not, include those on the perfect crystal, and any on an element, but not those behind its hull of competing phases."]}}